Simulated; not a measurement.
{"formula": "SnRuTe", "space_group": "P2_1/c", "property": "orbital make-up of the electronic states", "method": {"name": "r²SCAN, with Löwdin's projections of the states", "program": "our DFT code", "known_error": "In our tests on 61 crystals, our DFT code and VASP agreed within 0.05 eV on a centre and 1 point on a share nine times in ten, but another choice of orbitals often changes a share by 10 to 60% of itself, and typically moves a centre by 0.1 eV, or by 0.3 for an early metal's d and 0.7 for a metal's p."}, "notes": ["Our DFT code projects the states on free atoms' orbitals, made orthogonal by Löwdin's method, and our own script averages over energy, so counts and shares are approximate.", "A shell's centre is the mean energy of the middle 80% of its filled states, over all its element's atoms, and its marks are the means around their 10% and 90% points. Its count includes its share of the bonds, so a formally empty shell has one too.", "Energies are from the valence-band top, and states are counted down to −12 eV, or −17 for Sn 5s, Sn 5p, Te 5s and Te 5p. A shell may have gaps between its marks, so its centre is a mean and needn't be a level. Weight in a distant band can pull a mark far out, and the centre too.", "The shares of the highest filled and the lowest empty state are means over any states that are degenerate with them. Those within 0.3 eV can differ, since a flatter band nearby can outweigh that state.", "The rest of the states lies in shells that aren't named, such as most elements' outer s, or in no orbital, as between the atoms. Most metals' empty p shells aren't projected on, so their neighbours' counts and shares take in part of that weight.", "These states are calculated without spin–orbit coupling, which would split Sn 5p and Te 5p."], "caution": "The crystal's structure or ground state is in some doubt; see the notes after the results.", "values": {"filled_shells": {"Sn 5s": {"electrons_per_atom": 1.5, "centre_eV": -6.87, "lower_mark_eV": -8.8, "upper_mark_eV": -2.8}, "Sn 5p": {"electrons_per_atom": 2.4, "centre_eV": -2.85, "lower_mark_eV": null, "upper_mark_eV": -0.6}, "Ru 4d": {"electrons_per_atom": 7.5, "centre_eV": -2.03, "lower_mark_eV": -4.6, "upper_mark_eV": -0.6}, "Te 5s": {"electrons_per_atom": 1.7, "centre_eV": -11.81, "lower_mark_eV": -12.7, "upper_mark_eV": -7.1}, "Te 5p": {"electrons_per_atom": 4.0, "centre_eV": -3.6, "lower_mark_eV": -6.4, "upper_mark_eV": -0.8}}, "shares_within_0.3_eV_of_the_valence_band_top_percent": {"Ru 4d": 40, "Te 5p": 28, "Sn 5p": 26, "Sn 5s": 2, "Te 5s": 1, "the rest": 3}, "shares_within_0.3_eV_of_the_conduction_band_bottom_percent": {"Ru 4d": 68, "Te 5p": 16, "Sn 5p": 11, "Sn 5s": 2, "Te 5s": 1, "the rest": 2}, "shares_of_the_highest_filled_state_percent": {"Te 5p": 39, "Ru 4d": 30, "Sn 5p": 24, "Sn 5s": 4, "the rest": 3}, "shares_of_the_lowest_empty_state_percent": {"Ru 4d": 69, "Te 5p": 15, "Sn 5p": 13, "Sn 5s": 1, "Te 5s": 1, "the rest": 1}}, "structure": {"cell": {"a": 6.459, "b": 6.762, "c": 6.815, "beta": 118.01}, "sites": [["Sn", "4e", 0.1508, 0.162, 0.2991], ["Ru", "4e", 0.262, 0.5064, 0.5023], ["Te", "4e", 0.3403, 0.6281, 0.1752]], "relaxed_in": "r²SCAN", "starting_structure": "a calculated one from the Alexandria database"}, "ground_state": {"method": "r²SCAN", "program": "our DFT code", "energy_above_hull_meV_per_atom": 21, "magnetic_order": "none"}, "notes_on_the_results": {"notes": ["Part of Sn 5p lies far down, among the s bands, which pull its lower mark down to −8.0 eV, so that isn't given as a value.", "The remaining notes are on the crystal's structure and ground state.", "In r²SCAN, a gap as narrow as this crystal's is often half the real one, or less."]}, "run_times": {"this_property": ["Our DFT code, r²SCAN single point with density of states (12 atoms, 5×5×5 k-mesh, 720-point k-mesh for the density of states): 41 s on 16 vCPUs (AMD EPYC)."]}}